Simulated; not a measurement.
{"formula": "Al2O3", "space_group": "C2/m", "property": "orbital make-up of the electronic states", "method": {"name": "r²SCAN, with Löwdin's projections of the states", "program": "our DFT code", "known_error": "In our tests on 61 crystals, our DFT code and VASP agreed within 0.05 eV on a centre and 1 point on a share nine times in ten, but another choice of orbitals often changes a share by 10 to 60% of itself, and typically moves a centre by 0.1 eV, or by 0.3 for an early metal's d and 0.7 for a metal's p."}, "notes": ["Our DFT code projects the states on free atoms' orbitals, made orthogonal by Löwdin's method, and our own script averages over energy, so counts and shares are approximate.", "A shell's centre is the mean energy of the middle 80% of its filled states, over all its element's atoms, and its marks are the means around their 10% and 90% points. Its count includes its share of the bonds, so a formally empty shell has one too.", "What a shell has below the lowest energy that is counted, as in the 2s bands of N, O and F, is left out, so its count can be short.", "Energies are from the valence-band top, and states are counted down to −12 eV. A shell may have gaps between its marks, so its centre is a mean and needn't be a level. Weight in a distant band can pull a mark far out, and the centre too.", "The shares of the highest filled and the lowest empty state are means over any states that are degenerate with them. Those within 0.3 eV can differ, since a flatter band nearby can outweigh that state.", "The remaining notes are on the crystal's structure and ground state.", "A crystal with this formula and space group has been made, but this one began from another, predicted structure, and needn't have the same arrangement of atoms.", "The gap in r²SCAN is typically 20 to 30% too narrow, by our tests."], "caution": "Some of these results are doubtful; see the notes after them.", "values": {"filled_shells": {"Al 3p": {"electrons_per_atom": 0.7, "centre_eV": -4.79, "lower_mark_eV": -6.9, "upper_mark_eV": -2.7}, "O 2p": {"electrons_per_atom": 5.2, "centre_eV": -3.69, "lower_mark_eV": -6.6, "upper_mark_eV": -1.3}}, "shares_within_0.3_eV_of_the_valence_band_top_percent": {"O 2p": 97, "Al 3p": 1, "the rest": 2}, "shares_within_0.3_eV_of_the_conduction_band_bottom_percent": {"Al 3p": 7, "O 2p": 3, "the rest": 90}, "shares_of_the_highest_filled_state_percent": {"O 2p": 97, "Al 3p": 1, "the rest": 2}, "shares_of_the_lowest_empty_state_percent": {"Al 3p": 2, "O 2p": 1, "the rest": 97}}, "structure": {"cell": {"a": 9.663, "b": 5.623, "c": 13.546, "beta": 90.57}, "sites": [["Al", "4e", 0.25, 0.25, 0], ["Al", "4i", 0.0027, 0, 0.1224], ["Al", "4i", 0.1664, 0, 0.6609], ["Al", "4i", 0.3246, 0, 0.2072], ["Al", "4i", 0.3329, 0, 0.4528], ["Al", "4i", 0.348, 0, 0.8396], ["Al", "8j", 0.0791, 0.2445, 0.34], ["O", "4i", 0.0037, 0, 0.7418], ["O", "4i", 0.1638, 0, 0.4063], ["O", "4i", 0.177, 0, 0.9165], ["O", "4i", 0.3211, 0, 0.0791], ["O", "4i", 0.3361, 0, 0.5874], ["O", "4i", 0.4945, 0, 0.7475], ["O", "8j", 0.0846, 0.2477, 0.5938], ["O", "8j", 0.0953, 0.2509, 0.0862], ["O", "8j", 0.2394, 0.2711, 0.2544]], "relaxed_in": "r²SCAN", "starting_structure": "a calculated one from the Alexandria database"}, "ground_state": {"method": "r²SCAN", "program": "our DFT code", "energy_above_hull_meV_per_atom": 53, "magnetic_order": "none"}, "notes_on_the_results": {"notes": ["The rest of the states lies in shells that aren't named, such as most elements' outer s, or in no orbital, as between the atoms. At the conduction-band bottom it is so large that the named shells are a poor description.", "The remaining notes are on the crystal's structure and ground state.", "The crystal lies 53 meV per atom above another structure of this formula, a measured one (COD 2300448) in space group R-3c."]}, "run_times": {"this_property": ["Our DFT code, r²SCAN single point with density of states (40 atoms, 75 k-points, 576-point k-mesh for the density of states): 56 s on 16 vCPUs (AMD EPYC)."]}}